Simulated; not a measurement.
{"material": "amorphous Al₀.₇Y₀.₃O₁.₅ on 4H-SiC", "family": "amorphous insulators on GaN and silicon carbide", "design": {"channel": "4H-SiC", "host": "Al", "guest": "Y", "share": 0.3, "nitrogen": 0}, "what": "one periodic stack of amorphous Al₀.₇Y₀.₃O₁.₅ and 4H-SiC(0001), with two interfaces", "formula": "Al31Y13C120H24O78Si120", "method": "Quenched from the melt with the learned potential PET-MAD, and partly relaxed in r²SCAN with the channel's inner planes held. The barriers use this stack's line-up, HSE06 edges for the channel, and dielectric-dependent PBE0 edges for the vibrating glass. The channel is two mirrored halves, whose backs are capped with hydrogen and face each other across a gap.", "check_against_measurements": {"summary": "Barriers for holes were compared with 18 photoemission values from three groups, mostly of simple oxides on GaN. A change of insulator within one group's values was 0.63 eV off, against 1.03 eV for predicting no change, but among the metal oxides alone it was hardly better than predicting no change. Barriers for electrons failed the same check (1.6 eV off, no better than no change), and oxynitrides, the interface's own dipole and the other properties are unchecked.", "properties": {"barrier for holes": {"bar": "missed, with an error in a change of 0.63 eV, where 0.5 was allowed and predicting no change gives 1.03", "least_change_taken_as_resolved": "0.65 eV"}}, "failed": {"barrier for electrons": "an error in a change of 1.63 eV, against a bar of 0.50 and 1.60 for predicting no change"}}, "known_limit": "Against 12 measured cases on GaN and SiC, ten of this method's conduction edges were within about 0.8 eV, as often high as low. MgO's was about 3 eV too low, and that of an oxide of Al and Ti 1.5 eV too high. So a change in the barrier for electrons between insulators was no better than predicting none.", "caveats": ["By our own rule, a cell is partly crystallised if its cations' strongest Bragg peak is over half a perfect crystal's. Glassy ones have 0.15 to 0.4 of it, and some lie between.", "The hybrid's gaps of these glasses can miss those of real films by about 2 eV either way. Silica's is 9.9 eV against a measured 8.9 (Afanas'ev and Stesmans, 2000), and MgO's barriers on GaN are 2.3 eV for holes and 0.1 for electrons, against a measured 1.2 and 2.8 (Supardan and colleagues, 2019)."], "against_photoemission": "This very pair wasn't compared. In the check's Al₂O₃ on 4H-SiC, the insulator's conduction edge over the channel's valence edge is 0.82 eV below one group's measured value, and the barrier for holes is 0.71 eV above one group's measured value. This design may miss by another amount.", "quench_ps": 13.8, "partly_crystallised": false, "strongest_bragg_peak_of_the_cations": 0.207, "barriers_ev": {"electrons": 1.501, "holes": 1.944}, "r2scan_gap_at_one_k_point_ev": 1.033, "largest_force_left_ev_angstrom": 0.042, "structure_from_learned_potential": {"lattice_angstrom": [[9.228, 5.328, 0.0], [-9.228, 5.328, 0.0], [0.0, 0.0, 45.442]], "sites_fractional": [["Si", 0.999, 0.5075, 0.6032], ["Si", 0.1658, 0.835, 0.6002], ["Si", 0.9956, 0.0014, 0.6032], ["Si", 0.1664, 0.3361, 0.6042], ["Si", 0.3312, 0.6689, 0.6022], ["Si", 0.3308, 0.1693, 0.6041], ["Si", 0.4967, 0.5027, 0.6023], ["Si", 0.6651, 0.8425, 0.6031], ["Si", 0.501, 0.0049, 0.6046], ["Si", 0.6639, 0.3396, 0.6038], ["Si", 0.8262, 0.6674, 0.6038], ["Si", 0.8333, 0.1716, 0.6043], ["C", 0.1658, 0.6694, 0.5881], ["C", 0.334, 0.0038, 0.59], ["C", 0.164, 0.1674, 0.5897], ["C", 0.3311, 0.5017, 0.5889], ["C", 0.4978, 0.838, 0.5893], ["C", 0.4969, 0.3351, 0.5892], ["C", 0.6638, 0.6722, 0.5893], ["C", 0.8328, 0.0051, 0.5888], ["C", 0.666, 0.1723, 0.5901], ["C", 0.83, 0.5037, 0.5893], ["C", 0.996, 0.8334, 0.5901], ["C", 0.9999, 0.3382, 0.5904], ["Si", 0.1665, 0.667, 0.547], ["Si", 0.3338, 0.0007, 0.5478], ["Si", 0.1662, 0.1671, 0.5481], ["Si", 0.3328, 0.4999, 0.5476], ["Si", 0.5, 0.8344, 0.5478], ["Si", 0.4994, 0.3334, 0.5478], ["Si", 0.6661, 0.6677, 0.5478], ["Si", 0.8333, 0.0012, 0.5477], ["Si", 0.6667, 0.1678, 0.5483], ["Si", 0.8323, 0.5003, 0.5479], ["Si", 0.9991, 0.8329, 0.5477], ["Si", 0.9998, 0.3338, 0.5484], ["C", 0.1667, 0.5, 0.5339], ["C", 0.3333, 0.8333, 0.5339], ["C", 0.1667, 1.0, 0.5339], ["C", 0.3333, 0.3333, 0.5339], ["C", 0.5, 0.6667, 0.5339], ["C", 0.5, 0.1667, 0.5339], ["C", 0.6667, 0.5, 0.5339], ["C", 0.8333, 0.8333, 0.5339], ["C", 0.6667, 1.0, 0.5339], ["C", 0.8333, 0.3333, 0.5339], ["C", 0.0, 0.6667, 0.5339], ["C", 0.0, 0.1667, 0.5339], ["Si", 0.1667, 0.5, 0.4922], ["Si", 0.3333, 0.8333, 0.4922], ["Si", 0.1667, 1.0, 0.4922], ["Si", 0.3333, 0.3333, 0.4922], ["Si", 0.5, 0.6667, 0.4922], ["Si", 0.5, 0.1667, 0.4922], ["Si", 0.6667, 0.5, 0.4922], ["Si", 0.8333, 0.8333, 0.4922], ["Si", 0.6667, 1.0, 0.4922], ["Si", 0.8333, 0.3333, 0.4922], ["Si", 0.0, 0.6667, 0.4922], ["Si", 0.0, 0.1667, 0.4922], ["C", 0.1667, 0.6667, 0.4784], ["C", 0.3333, 0.0, 0.4784], ["C", 0.1667, 0.1667, 0.4784], ["C", 0.3333, 0.5, 0.4784], ["C", 0.5, 0.8333, 0.4784], ["C", 0.5, 0.3333, 0.4784], ["C", 0.6667, 0.6667, 0.4784], ["C", 0.8333, 0.0, 0.4784], ["C", 0.6667, 0.1667, 0.4784], ["C", 0.8333, 0.5, 0.4784], ["C", 0.0, 0.8333, 0.4784], ["C", 0.0, 0.3333, 0.4784], ["Si", 0.1667, 0.6667, 0.4368], ["Si", 0.3333, 0.0, 0.4368], ["Si", 0.1667, 0.1667, 0.4368], ["Si", 0.3333, 0.5, 0.4368], ["Si", 0.5, 0.8333, 0.4368], ["Si", 0.5, 0.3333, 0.4368], ["Si", 0.6667, 0.6667, 0.4368], ["Si", 0.8333, 0.0, 0.4368], ["Si", 0.6667, 0.1667, 0.4368], ["Si", 0.8333, 0.5, 0.4368], ["Si", 0.0, 0.8333, 0.4368], ["Si", 0.0, 0.3333, 0.4368], ["C", 1.0, 0.5, 0.4231], ["C", 0.1667, 0.8333, 0.4231], ["C", 0.0, 0.0, 0.4231], ["C", 0.1667, 0.3333, 0.4231], ["C", 0.3333, 0.6667, 0.4231], ["C", 0.3333, 0.1667, 0.4231], ["C", 0.5, 0.5, 0.4231], ["C", 0.6667, 0.8333, 0.4231], ["C", 0.5, 1.0, 0.4231], ["C", 0.6667, 0.3333, 0.4231], ["C", 0.8333, 0.6667, 0.4231], ["C", 0.8333, 0.1667, 0.4231], ["Si", 1.0, 0.5, 0.3814], ["Si", 0.1667, 0.8333, 0.3814], ["Si", 0.0, 0.0, 0.3814], ["Si", 0.1667, 0.3333, 0.3814], ["Si", 0.3333, 0.6667, 0.3814], ["Si", 0.3333, 0.1667, 0.3814], ["Si", 0.5, 0.5, 0.3814], ["Si", 0.6667, 0.8333, 0.3814], ["Si", 0.5, 1.0, 0.3814], ["Si", 0.6667, 0.3333, 0.3814], ["Si", 0.8333, 0.6667, 0.3814], ["Si", 0.8333, 0.1667, 0.3814], ["C", 0.1667, 0.6667, 0.3675], ["C", 0.3333, 0.0, 0.3675], ["C", 0.1667, 0.1667, 0.3675], ["C", 0.3333, 0.5, 0.3675], ["C", 0.5, 0.8333, 0.3675], ["C", 0.5, 0.3333, 0.3675], ["C", 0.6667, 0.6667, 0.3675], ["C", 0.8333, 0.0, 0.3675], ["C", 0.6667, 0.1667, 0.3675], ["C", 0.8333, 0.5, 0.3675], ["C", 0.0, 0.8333, 0.3675], ["C", 0.0, 0.3333, 0.3675], ["H", 0.1667, 0.6667, 0.344], ["H", 0.3333, 0.0, 0.344], ["H", 0.1667, 0.1667, 0.344], ["H", 0.3333, 0.5, 0.344], ["H", 0.5, 0.8333, 0.344], ["H", 0.5, 0.3333, 0.344], ["H", 0.6667, 0.6667, 0.344], ["H", 0.8333, 0.0, 0.344], ["H", 0.6667, 0.1667, 0.344], ["H", 0.8333, 0.5, 0.344], ["H", 0.0, 0.8333, 0.344], ["H", 0.0, 0.3333, 0.344], ["Si", 0.0068, 0.5105, 0.9979], ["Si", 0.1698, 0.8372, 0.0002], ["Si", 0.0036, 0.0052, 0.999], ["Si", 0.1681, 0.3352, 0.0001], ["Si", 0.3355, 0.6669, 0.9994], ["Si", 0.3342, 0.1692, 0.0011], ["Si", 0.4959, 0.4952, 0.0011], ["Si", 0.6695, 0.8344, 0.999], ["Si", 0.506, 0.9989, 0.9975], ["Si", 0.6691, 0.3358, 0.9988], ["Si", 0.8378, 0.6692, 0.0006], ["Si", 0.8371, 0.1707, 0.9995], ["C", 0.1704, 0.6714, 0.0136], ["C", 0.3382, 0.0024, 0.0124], ["C", 0.1678, 0.1698, 0.0144], ["C", 0.3337, 0.5, 0.0142], ["C", 0.5023, 0.833, 0.0133], ["C", 0.5021, 0.333, 0.0143], ["C", 0.6672, 0.665, 0.0126], ["C", 0.836, 0.0025, 0.0131], ["C", 0.6686, 0.1688, 0.0125], ["C", 0.8372, 0.5022, 0.0131], ["C", 0.0018, 0.8365, 0.0136], ["C", 0.0034, 0.3401, 0.0124], ["Si", 0.1671, 0.6674, 0.0552], ["Si", 0.3346, 0.0001, 0.0549], ["Si", 0.1665, 0.1673, 0.0556], ["Si", 0.3333, 0.4999, 0.0556], ["Si", 0.5003, 0.8335, 0.0549], ["Si", 0.5004, 0.3331, 0.0557], ["Si", 0.6667, 0.6664, 0.0551], ["Si", 0.8338, 0.0005, 0.0549], ["Si", 0.6666, 0.1668, 0.0547], ["Si", 0.8344, 0.5002, 0.0551], ["Si", 0.0001, 0.8338, 0.0553], ["Si", 0.0006, 0.3349, 0.0548], ["C", 0.1667, 0.5, 0.0691], ["C", 0.3333, 0.8333, 0.0691], ["C", 0.1667, 1.0, 0.0691], ["C", 0.3333, 0.3333, 0.0691], ["C", 0.5, 0.6667, 0.0691], ["C", 0.5, 0.1667, 0.0691], ["C", 0.6667, 0.5, 0.0691], ["C", 0.8333, 0.8333, 0.0691], ["C", 0.6667, 1.0, 0.0691], ["C", 0.8333, 0.3333, 0.0691], ["C", 0.0, 0.6667, 0.0691], ["C", 0.0, 0.1667, 0.0691], ["Si", 0.1667, 0.5, 0.1108], ["Si", 0.3333, 0.8333, 0.1108], ["Si", 0.1667, 1.0, 0.1108], ["Si", 0.3333, 0.3333, 0.1108], ["Si", 0.5, 0.6667, 0.1108], ["Si", 0.5, 0.1667, 0.1108], ["Si", 0.6667, 0.5, 0.1108], ["Si", 0.8333, 0.8333, 0.1108], ["Si", 0.6667, 1.0, 0.1108], ["Si", 0.8333, 0.3333, 0.1108], ["Si", 0.0, 0.6667, 0.1108], ["Si", 0.0, 0.1667, 0.1108], ["C", 0.1667, 0.6667, 0.1247], ["C", 0.3333, 0.0, 0.1247], ["C", 0.1667, 0.1667, 0.1247], ["C", 0.3333, 0.5, 0.1247], ["C", 0.5, 0.8333, 0.1247], ["C", 0.5, 0.3333, 0.1247], ["C", 0.6667, 0.6667, 0.1247], ["C", 0.8333, 0.0, 0.1247], ["C", 0.6667, 0.1667, 0.1247], ["C", 0.8333, 0.5, 0.1247], ["C", 0.0, 0.8333, 0.1247], ["C", 0.0, 0.3333, 0.1247], ["Si", 0.1667, 0.6667, 0.1662], ["Si", 0.3333, 0.0, 0.1662], ["Si", 0.1667, 0.1667, 0.1662], ["Si", 0.3333, 0.5, 0.1662], ["Si", 0.5, 0.8333, 0.1662], ["Si", 0.5, 0.3333, 0.1662], ["Si", 0.6667, 0.6667, 0.1662], ["Si", 0.8333, 0.0, 0.1662], ["Si", 0.6667, 0.1667, 0.1662], ["Si", 0.8333, 0.5, 0.1662], ["Si", 0.0, 0.8333, 0.1662], ["Si", 0.0, 0.3333, 0.1662], ["C", 1.0, 0.5, 0.18], ["C", 0.1667, 0.8333, 0.18], ["C", 0.0, 0.0, 0.18], ["C", 0.1667, 0.3333, 0.18], ["C", 0.3333, 0.6667, 0.18], ["C", 0.3333, 0.1667, 0.18], ["C", 0.5, 0.5, 0.18], ["C", 0.6667, 0.8333, 0.18], ["C", 0.5, 1.0, 0.18], ["C", 0.6667, 0.3333, 0.18], ["C", 0.8333, 0.6667, 0.18], ["C", 0.8333, 0.1667, 0.18], ["Si", 1.0, 0.5, 0.2216], ["Si", 0.1667, 0.8333, 0.2216], ["Si", 0.0, 0.0, 0.2216], ["Si", 0.1667, 0.3333, 0.2216], ["Si", 0.3333, 0.6667, 0.2216], ["Si", 0.3333, 0.1667, 0.2216], ["Si", 0.5, 0.5, 0.2216], ["Si", 0.6667, 0.8333, 0.2216], ["Si", 0.5, 1.0, 0.2216], ["Si", 0.6667, 0.3333, 0.2216], ["Si", 0.8333, 0.6667, 0.2216], ["Si", 0.8333, 0.1667, 0.2216], ["C", 0.1667, 0.6667, 0.2355], ["C", 0.3333, 0.0, 0.2355], ["C", 0.1667, 0.1667, 0.2355], ["C", 0.3333, 0.5, 0.2355], ["C", 0.5, 0.8333, 0.2355], ["C", 0.5, 0.3333, 0.2355], ["C", 0.6667, 0.6667, 0.2355], ["C", 0.8333, 0.0, 0.2355], ["C", 0.6667, 0.1667, 0.2355], ["C", 0.8333, 0.5, 0.2355], ["C", 0.0, 0.8333, 0.2355], ["C", 0.0, 0.3333, 0.2355], ["H", 0.1667, 0.6667, 0.2591], ["H", 0.3333, 0.0, 0.2591], ["H", 0.1667, 0.1667, 0.2591], ["H", 0.3333, 0.5, 0.2591], ["H", 0.5, 0.8333, 0.2591], ["H", 0.5, 0.3333, 0.2591], ["H", 0.6667, 0.6667, 0.2591], ["H", 0.8333, 0.0, 0.2591], ["H", 0.6667, 0.1667, 0.2591], ["H", 0.8333, 0.5, 0.2591], ["H", 0.0, 0.8333, 0.2591], ["H", 0.0, 0.3333, 0.2591], ["O", 0.9673, 0.0405, 0.8757], ["Y", 0.8785, 0.8412, 0.7813], ["Al", 0.3626, 0.8151, 0.8981], ["Al", 0.6278, 0.4977, 0.7859], ["O", 0.0494, 0.8624, 0.9188], ["O", 0.1227, 0.0856, 0.7539], ["O", 0.3674, 0.632, 0.8043], ["O", 0.8242, 0.1114, 0.8429], ["Y", 0.8054, 0.8379, 0.6719], ["Al", 0.007, 0.904, 0.884], ["O", 0.5006, 0.5028, 0.6384], ["O", 0.6637, 0.6789, 0.7946], ["O", 0.5491, 0.1, 0.8335], ["O", 0.016, 0.1998, 0.7079], ["O", 0.4267, 0.2347, 0.8606], ["Al", 0.5417, 0.7451, 0.79], ["O", 0.0282, 0.5425, 0.9614], ["O", 0.8462, 0.7141, 0.7354], ["Y", 0.7164, 0.9084, 0.8708], ["O", 0.1932, 0.2945, 0.8432], ["Al", 0.1981, 0.513, 0.9402], ["O", 0.0745, 0.5331, 0.8581], ["Al", 0.3105, 0.3146, 0.9415], ["O", 0.8372, 0.6576, 0.9629], ["O", 0.8422, 0.1754, 0.9639], ["O", 0.8252, 0.1668, 0.6401], ["Y", 0.1526, 0.1529, 0.6693], ["O", 0.9858, 0.057, 0.8082], ["O", 0.4974, 0.7409, 0.7527], ["O", 0.0028, 0.5327, 0.638], ["O", 0.8282, 0.7658, 0.876], ["O", 0.5641, 0.4792, 0.7489], ["O", 0.3379, 0.3276, 0.6911], ["Al", 0.6489, 0.5148, 0.6598], ["O", 0.4009, 0.8042, 0.8606], ["Y", 0.2396, 0.6487, 0.7682], ["O", 0.1775, 0.3325, 0.6398], ["Al", 0.9863, 0.0506, 0.7291], ["Al", 0.1758, 0.9126, 0.8244], ["O", 0.7465, 0.0439, 0.9126], ["Al", 0.0074, 0.6984, 0.9414], ["O", 0.6726, 0.9281, 0.694], ["Al", 0.5113, 0.8185, 0.718], ["O", 0.6707, 0.8698, 0.6387], ["O", 0.7603, 0.1945, 0.7774], ["O", 0.2935, 0.3207, 0.7894], ["Al", 0.686, 0.5655, 0.72], ["O", 0.8, 0.6628, 0.6399], ["Al", 0.3315, 0.9741, 0.7252], ["O", 0.4906, 0.9643, 0.7311], ["O", 0.6318, 0.5559, 0.915], ["O", 0.1772, 0.3437, 0.9629], ["Al", 0.0332, 0.5223, 0.8951], ["O", 0.6861, 0.1776, 0.6864], ["O", 0.3253, 0.6481, 0.9642], ["Al", 0.8642, 0.3874, 0.7719], ["Al", 0.3218, 0.0912, 0.8856], ["Al", 0.7673, 0.5889, 0.8881], ["O", 0.792, 0.5021, 0.7803], ["Al", 0.6082, 0.2993, 0.8415], ["O", 0.6264, 0.6313, 0.6886], ["Al", 0.1647, 0.009, 0.9437], ["O", 0.016, 0.3692, 0.9149], ["O", 0.0099, 0.945, 0.7012], ["O", 0.5215, 0.9899, 0.962], ["O", 0.68, 0.4361, 0.693], ["O", 0.6699, 0.3577, 0.9629], ["Al", 0.0154, 0.7841, 0.7172], ["Al", 0.1508, 0.1443, 0.7901], ["Al", 0.0691, 0.3814, 0.7193], ["O", 0.5143, 0.0156, 0.6406], ["O", 0.2535, 0.0905, 0.8117], ["Al", 0.6149, 0.926, 0.9405], ["O", 0.1675, 0.9495, 0.8632], ["Y", 0.3443, 0.5208, 0.672], ["O", 0.3696, 0.7109, 0.6954], ["O", 0.9132, 0.5816, 0.9088], ["O", 0.6616, 0.3621, 0.64], ["Y", 0.7302, 0.1127, 0.7326], ["O", 0.2044, 0.6484, 0.9115], ["O", 0.4032, 0.1616, 0.7266], ["O", 0.3213, 0.6623, 0.6375], ["O", 0.9856, 0.9893, 0.639], ["O", 0.5127, 0.7882, 0.9128], ["O", 0.5988, 0.9098, 0.8103], ["Y", 0.1985, 0.724, 0.6702], ["O", 0.3762, 0.9813, 0.9033], ["Y", 0.8724, 0.4146, 0.6771], ["O", 0.0356, 0.5005, 0.7882], ["Al", 0.8851, 0.2018, 0.928], ["O", 0.0239, 0.0168, 0.9636], ["Al", 0.0068, 0.1459, 0.8434], ["O", 0.4895, 0.4717, 0.9642], ["O", 0.6739, 0.835, 0.9634], ["Al", 0.6688, 0.0345, 0.6614], ["Y", 0.2925, 0.5479, 0.8471], ["O", 0.3182, 0.1714, 0.9648], ["O", 0.2488, 0.1564, 0.9149], ["O", 0.8263, 0.9764, 0.7482], ["O", 0.7752, 0.3252, 0.824], ["Al", 0.6632, 0.5085, 0.9503], ["Al", 0.446, 0.9097, 0.8284], ["O", 0.3297, 0.164, 0.6398], ["Y", 0.3376, 0.3212, 0.7414], ["O", 0.1054, 0.4761, 0.6862], ["Al", 0.3473, 0.2738, 0.8271], ["O", 0.5339, 0.3722, 0.814], ["O", 0.9999, 0.787, 0.8126], ["O", 0.2818, 0.8432, 0.8096], ["O", 0.2934, 0.9553, 0.6862], ["O", 0.1574, 0.8448, 0.9637], ["O", 0.2207, 0.4594, 0.7411], ["O", 0.7323, 0.4683, 0.8605], ["O", 0.9844, 0.6652, 0.6885], ["O", 0.9018, 0.3661, 0.7324], ["Al", 0.7201, 0.1406, 0.8158], ["O", 0.1704, 0.8186, 0.7385], ["Al", 0.4925, 0.6051, 0.9057], ["Y", 0.4809, 0.185, 0.6792], ["Y", 0.9285, 0.5528, 0.826], ["O", 0.3249, 0.465, 0.919], ["O", 0.502, 0.6189, 0.8679]]}, "structure_after_r2scan": {"lattice_angstrom": [[9.228, 5.328, 0.0], [-9.228, 5.328, 0.0], [0.0, 0.0, 45.442]], "sites_fractional": [["Si", 0.9971, 0.5024, 0.6038], ["Si", 0.165, 0.8328, 0.5952], ["Si", 0.9943, 0.9985, 0.6035], ["Si", 0.1658, 0.332, 0.6044], ["Si", 0.3326, 0.6655, 0.6031], ["Si", 0.3295, 0.1657, 0.6044], ["Si", 0.4972, 0.4985, 0.6025], ["Si", 0.6647, 0.8384, 0.6032], ["Si", 0.5017, 0.0005, 0.6045], ["Si", 0.6634, 0.3345, 0.6037], ["Si", 0.8247, 0.6615, 0.604], ["Si", 0.8323, 0.1676, 0.6046], ["C", 0.1657, 0.6663, 0.5887], ["C", 0.3338, 0.0006, 0.59], ["C", 0.1632, 0.1638, 0.5898], ["C", 0.3312, 0.4987, 0.5893], ["C", 0.4973, 0.8338, 0.5894], ["C", 0.4963, 0.331, 0.5894], ["C", 0.6639, 0.6688, 0.5896], ["C", 0.8321, 0.0018, 0.589], ["C", 0.6655, 0.1683, 0.5901], ["C", 0.83, 0.4999, 0.5894], ["C", 0.9949, 0.83, 0.5903], ["C", 0.9994, 0.3348, 0.5907], ["Si", 0.1666, 0.666, 0.5468], ["Si", 0.3345, 0.0007, 0.5472], ["Si", 0.166, 0.1668, 0.5482], ["Si", 0.3332, 0.4995, 0.5479], ["Si", 0.5001, 0.8335, 0.5479], ["Si", 0.499, 0.3328, 0.548], ["Si", 0.6658, 0.6669, 0.548], ["Si", 0.8333, 0.0011, 0.5479], ["Si", 0.667, 0.1671, 0.5483], ["Si", 0.832, 0.4993, 0.548], ["Si", 0.9981, 0.8323, 0.5471], ["Si", 0.9993, 0.3329, 0.5486], ["C", 0.1667, 0.5, 0.5339], ["C", 0.3333, 0.8333, 0.5339], ["C", 0.1667, 1.0, 0.5339], ["C", 0.3333, 0.3333, 0.5339], ["C", 0.5, 0.6667, 0.5339], ["C", 0.5, 0.1667, 0.5339], ["C", 0.6667, 0.5, 0.5339], ["C", 0.8333, 0.8333, 0.5339], ["C", 0.6667, 1.0, 0.5339], ["C", 0.8333, 0.3333, 0.5339], ["C", 0.0, 0.6667, 0.5339], ["C", 0.0, 0.1667, 0.5339], ["Si", 0.1667, 0.5, 0.4922], ["Si", 0.3333, 0.8333, 0.4922], ["Si", 0.1667, 1.0, 0.4922], ["Si", 0.3333, 0.3333, 0.4922], ["Si", 0.5, 0.6667, 0.4922], ["Si", 0.5, 0.1667, 0.4922], ["Si", 0.6667, 0.5, 0.4922], ["Si", 0.8333, 0.8333, 0.4922], ["Si", 0.6667, 1.0, 0.4922], ["Si", 0.8333, 0.3333, 0.4922], ["Si", 0.0, 0.6667, 0.4922], ["Si", 0.0, 0.1667, 0.4922], ["C", 0.1667, 0.6667, 0.4784], ["C", 0.3333, 0.0, 0.4784], ["C", 0.1667, 0.1667, 0.4784], ["C", 0.3333, 0.5, 0.4784], ["C", 0.5, 0.8333, 0.4784], ["C", 0.5, 0.3333, 0.4784], ["C", 0.6667, 0.6667, 0.4784], ["C", 0.8333, 0.0, 0.4784], ["C", 0.6667, 0.1667, 0.4784], ["C", 0.8333, 0.5, 0.4784], ["C", 0.0, 0.8333, 0.4784], ["C", 0.0, 0.3333, 0.4784], ["Si", 0.1667, 0.6667, 0.4368], ["Si", 0.3333, 0.0, 0.4368], ["Si", 0.1667, 0.1667, 0.4368], ["Si", 0.3333, 0.5, 0.4368], ["Si", 0.5, 0.8333, 0.4368], ["Si", 0.5, 0.3333, 0.4368], ["Si", 0.6667, 0.6667, 0.4368], ["Si", 0.8333, 0.0, 0.4368], ["Si", 0.6667, 0.1667, 0.4368], ["Si", 0.8333, 0.5, 0.4368], ["Si", 0.0, 0.8333, 0.4368], ["Si", 0.0, 0.3333, 0.4368], ["C", 1.0, 0.5, 0.4231], ["C", 0.1667, 0.8333, 0.4231], ["C", 0.0, 0.0, 0.4231], ["C", 0.1667, 0.3333, 0.4231], ["C", 0.3333, 0.6667, 0.4231], ["C", 0.3333, 0.1667, 0.4231], ["C", 0.5, 0.5, 0.4231], ["C", 0.6667, 0.8333, 0.4231], ["C", 0.5, 1.0, 0.4231], ["C", 0.6667, 0.3333, 0.4231], ["C", 0.8333, 0.6667, 0.4231], ["C", 0.8333, 0.1667, 0.4231], ["Si", 1.0, 0.5, 0.3814], ["Si", 0.1667, 0.8333, 0.3814], ["Si", 0.0, 0.0, 0.3814], ["Si", 0.1667, 0.3333, 0.3814], ["Si", 0.3333, 0.6667, 0.3814], ["Si", 0.3333, 0.1667, 0.3814], ["Si", 0.5, 0.5, 0.3814], ["Si", 0.6667, 0.8333, 0.3814], ["Si", 0.5, 1.0, 0.3814], ["Si", 0.6667, 0.3333, 0.3814], ["Si", 0.8333, 0.6667, 0.3814], ["Si", 0.8333, 0.1667, 0.3814], ["C", 0.1667, 0.6667, 0.3675], ["C", 0.3333, 0.0, 0.3675], ["C", 0.1667, 0.1667, 0.3675], ["C", 0.3333, 0.5, 0.3675], ["C", 0.5, 0.8333, 0.3675], ["C", 0.5, 0.3333, 0.3675], ["C", 0.6667, 0.6667, 0.3675], ["C", 0.8333, 0.0, 0.3675], ["C", 0.6667, 0.1667, 0.3675], ["C", 0.8333, 0.5, 0.3675], ["C", 0.0, 0.8333, 0.3675], ["C", 0.0, 0.3333, 0.3675], ["H", 0.1667, 0.6667, 0.344], ["H", 0.3333, 0.0, 0.344], ["H", 0.1667, 0.1667, 0.344], ["H", 0.3333, 0.5, 0.344], ["H", 0.5, 0.8333, 0.344], ["H", 0.5, 0.3333, 0.344], ["H", 0.6667, 0.6667, 0.344], ["H", 0.8333, 0.0, 0.344], ["H", 0.6667, 0.1667, 0.344], ["H", 0.8333, 0.5, 0.344], ["H", 0.0, 0.8333, 0.344], ["H", 0.0, 0.3333, 0.344], ["Si", 0.0057, 0.5074, 0.9984], ["Si", 0.169, 0.8343, 0.0006], ["Si", 0.0028, 0.0024, 0.9992], ["Si", 0.168, 0.3325, 0.0005], ["Si", 0.3343, 0.6638, 0.9996], ["Si", 0.3335, 0.1666, 0.0013], ["Si", 0.4959, 0.4936, 0.0012], ["Si", 0.6688, 0.8323, 0.9993], ["Si", 0.5055, 0.9963, 0.9978], ["Si", 0.6682, 0.333, 0.9993], ["Si", 0.8367, 0.6665, 0.0008], ["Si", 0.8361, 0.1682, 0.9997], ["C", 0.17, 0.6691, 0.0139], ["C", 0.3378, 0.0002, 0.0125], ["C", 0.1672, 0.1672, 0.0146], ["C", 0.3335, 0.4979, 0.0144], ["C", 0.5013, 0.8305, 0.0135], ["C", 0.5011, 0.3309, 0.0145], ["C", 0.667, 0.6636, 0.0129], ["C", 0.8355, 0.0005, 0.0133], ["C", 0.6681, 0.1665, 0.0127], ["C", 0.8365, 0.4999, 0.0135], ["C", 0.001, 0.834, 0.0137], ["C", 0.0029, 0.3374, 0.0125], ["Si", 0.1672, 0.6671, 0.0552], ["Si", 0.3346, 0.9998, 0.0549], ["Si", 0.1663, 0.1669, 0.0556], ["Si", 0.3334, 0.4995, 0.0556], ["Si", 0.5, 0.8329, 0.0549], ["Si", 0.5001, 0.3325, 0.0556], ["Si", 0.6665, 0.666, 0.0551], ["Si", 0.8337, 0.0001, 0.0549], ["Si", 0.6665, 0.1664, 0.0547], ["Si", 0.8342, 0.4997, 0.0551], ["Si", 0.9997, 0.8333, 0.0553], ["Si", 0.0006, 0.3345, 0.0548], ["C", 0.1667, 0.5, 0.0691], ["C", 0.3333, 0.8333, 0.0691], ["C", 0.1667, 1.0, 0.0691], ["C", 0.3333, 0.3333, 0.0691], ["C", 0.5, 0.6667, 0.0691], ["C", 0.5, 0.1667, 0.0691], ["C", 0.6667, 0.5, 0.0691], ["C", 0.8333, 0.8333, 0.0691], ["C", 0.6667, 1.0, 0.0691], ["C", 0.8333, 0.3333, 0.0691], ["C", 0.0, 0.6667, 0.0691], ["C", 0.0, 0.1667, 0.0691], ["Si", 0.1667, 0.5, 0.1108], ["Si", 0.3333, 0.8333, 0.1108], ["Si", 0.1667, 1.0, 0.1108], ["Si", 0.3333, 0.3333, 0.1108], ["Si", 0.5, 0.6667, 0.1108], ["Si", 0.5, 0.1667, 0.1108], ["Si", 0.6667, 0.5, 0.1108], ["Si", 0.8333, 0.8333, 0.1108], ["Si", 0.6667, 1.0, 0.1108], ["Si", 0.8333, 0.3333, 0.1108], ["Si", 0.0, 0.6667, 0.1108], ["Si", 0.0, 0.1667, 0.1108], ["C", 0.1667, 0.6667, 0.1247], ["C", 0.3333, 0.0, 0.1247], ["C", 0.1667, 0.1667, 0.1247], ["C", 0.3333, 0.5, 0.1247], ["C", 0.5, 0.8333, 0.1247], ["C", 0.5, 0.3333, 0.1247], ["C", 0.6667, 0.6667, 0.1247], ["C", 0.8333, 0.0, 0.1247], ["C", 0.6667, 0.1667, 0.1247], ["C", 0.8333, 0.5, 0.1247], ["C", 0.0, 0.8333, 0.1247], ["C", 0.0, 0.3333, 0.1247], ["Si", 0.1667, 0.6667, 0.1662], ["Si", 0.3333, 0.0, 0.1662], ["Si", 0.1667, 0.1667, 0.1662], ["Si", 0.3333, 0.5, 0.1662], ["Si", 0.5, 0.8333, 0.1662], ["Si", 0.5, 0.3333, 0.1662], ["Si", 0.6667, 0.6667, 0.1662], ["Si", 0.8333, 0.0, 0.1662], ["Si", 0.6667, 0.1667, 0.1662], ["Si", 0.8333, 0.5, 0.1662], ["Si", 0.0, 0.8333, 0.1662], ["Si", 0.0, 0.3333, 0.1662], ["C", 1.0, 0.5, 0.18], ["C", 0.1667, 0.8333, 0.18], ["C", 0.0, 0.0, 0.18], ["C", 0.1667, 0.3333, 0.18], ["C", 0.3333, 0.6667, 0.18], ["C", 0.3333, 0.1667, 0.18], ["C", 0.5, 0.5, 0.18], ["C", 0.6667, 0.8333, 0.18], ["C", 0.5, 1.0, 0.18], ["C", 0.6667, 0.3333, 0.18], ["C", 0.8333, 0.6667, 0.18], ["C", 0.8333, 0.1667, 0.18], ["Si", 1.0, 0.5, 0.2216], ["Si", 0.1667, 0.8333, 0.2216], ["Si", 0.0, 0.0, 0.2216], ["Si", 0.1667, 0.3333, 0.2216], ["Si", 0.3333, 0.6667, 0.2216], ["Si", 0.3333, 0.1667, 0.2216], ["Si", 0.5, 0.5, 0.2216], ["Si", 0.6667, 0.8333, 0.2216], ["Si", 0.5, 1.0, 0.2216], ["Si", 0.6667, 0.3333, 0.2216], ["Si", 0.8333, 0.6667, 0.2216], ["Si", 0.8333, 0.1667, 0.2216], ["C", 0.1667, 0.6667, 0.2355], ["C", 0.3333, 0.0, 0.2355], ["C", 0.1667, 0.1667, 0.2355], ["C", 0.3333, 0.5, 0.2355], ["C", 0.5, 0.8333, 0.2355], ["C", 0.5, 0.3333, 0.2355], ["C", 0.6667, 0.6667, 0.2355], ["C", 0.8333, 0.0, 0.2355], ["C", 0.6667, 0.1667, 0.2355], ["C", 0.8333, 0.5, 0.2355], ["C", 0.0, 0.8333, 0.2355], ["C", 0.0, 0.3333, 0.2355], ["H", 0.1667, 0.6667, 0.2591], ["H", 0.3333, 0.0, 0.2591], ["H", 0.1667, 0.1667, 0.2591], ["H", 0.3333, 0.5, 0.2591], ["H", 0.5, 0.8333, 0.2591], ["H", 0.5, 0.3333, 0.2591], ["H", 0.6667, 0.6667, 0.2591], ["H", 0.8333, 0.0, 0.2591], ["H", 0.6667, 0.1667, 0.2591], ["H", 0.8333, 0.5, 0.2591], ["H", 0.0, 0.8333, 0.2591], ["H", 0.0, 0.3333, 0.2591], ["O", 0.9659, 0.0217, 0.8759], ["Y", 0.8727, 0.8181, 0.782], ["Al", 0.3592, 0.8, 0.8981], ["Al", 0.6222, 0.4723, 0.7855], ["O", 0.0457, 0.8503, 0.9192], ["O", 0.113, 0.0524, 0.7543], ["O", 0.3618, 0.6059, 0.8052], ["O", 0.8224, 0.0911, 0.8432], ["Y", 0.8007, 0.8246, 0.672], ["Al", 0.0039, 0.8841, 0.8838], ["O", 0.5032, 0.4953, 0.6386], ["O", 0.6581, 0.6526, 0.7948], ["O", 0.5445, 0.0753, 0.8337], ["O", 0.0146, 0.1771, 0.7087], ["O", 0.4222, 0.2127, 0.8604], ["Al", 0.5361, 0.7188, 0.791], ["O", 0.0256, 0.5381, 0.962], ["O", 0.8408, 0.6912, 0.7365], ["Y", 0.7156, 0.8918, 0.8713], ["O", 0.1911, 0.273, 0.8433], ["Al", 0.1972, 0.504, 0.9406], ["O", 0.0698, 0.5142, 0.8587], ["Al", 0.3056, 0.3029, 0.9414], ["O", 0.835, 0.6522, 0.9632], ["O", 0.8407, 0.1719, 0.9643], ["O", 0.8225, 0.1605, 0.6406], ["Y", 0.1466, 0.1435, 0.6694], ["O", 0.982, 0.0324, 0.8087], ["O", 0.4923, 0.7196, 0.7539], ["O", 0.0034, 0.5266, 0.6386], ["O", 0.8256, 0.7469, 0.8754], ["O", 0.5571, 0.4555, 0.7486], ["O", 0.3347, 0.3141, 0.6911], ["Al", 0.6502, 0.5021, 0.6599], ["O", 0.3905, 0.7816, 0.8608], ["Y", 0.2347, 0.6245, 0.7694], ["O", 0.1773, 0.3248, 0.6399], ["Al", 0.98, 0.024, 0.7292], ["Al", 0.1711, 0.8869, 0.8247], ["O", 0.7452, 0.0329, 0.9131], ["Al", 0.0038, 0.6878, 0.9421], ["O", 0.6653, 0.91, 0.694], ["Al", 0.5072, 0.7987, 0.7193], ["O", 0.669, 0.8626, 0.6389], ["O", 0.7574, 0.1696, 0.7779], ["O", 0.2875, 0.2918, 0.789], ["Al", 0.6816, 0.5454, 0.7203], ["O", 0.8005, 0.6542, 0.6402], ["Al", 0.3267, 0.9517, 0.7246], ["O", 0.4861, 0.9445, 0.732], ["O", 0.6302, 0.5449, 0.915], ["O", 0.1774, 0.3384, 0.9633], ["Al", 0.0301, 0.5094, 0.8956], ["O", 0.6799, 0.159, 0.6869], ["O", 0.322, 0.6415, 0.9644], ["Al", 0.8597, 0.3627, 0.7723], ["Al", 0.3183, 0.073, 0.8859], ["Al", 0.7621, 0.5701, 0.8878], ["O", 0.7851, 0.4748, 0.7803], ["Al", 0.6029, 0.2759, 0.8415], ["O", 0.6273, 0.617, 0.6891], ["Al", 0.1603, 0.9988, 0.944], ["O", 0.0155, 0.3591, 0.9161], ["O", 0.0033, 0.9204, 0.701], ["O", 0.5205, 0.9848, 0.9624], ["O", 0.6749, 0.4175, 0.693], ["O", 0.6681, 0.3528, 0.9635], ["Al", 0.0076, 0.7602, 0.7178], ["Al", 0.146, 0.1152, 0.7901], ["Al", 0.0639, 0.3584, 0.7198], ["O", 0.5127, 0.0078, 0.6404], ["O", 0.2488, 0.0646, 0.8121], ["Al", 0.6105, 0.9182, 0.9406], ["O", 0.1645, 0.9267, 0.8637], ["Y", 0.3456, 0.5068, 0.6717], ["O", 0.3637, 0.6852, 0.6977], ["O", 0.9103, 0.5693, 0.9091], ["O", 0.6622, 0.3524, 0.64], ["Y", 0.7266, 0.0916, 0.7329], ["O", 0.2018, 0.6356, 0.9118], ["O", 0.3913, 0.1381, 0.7254], ["O", 0.3206, 0.657, 0.6383], ["O", 0.9821, 0.9808, 0.6392], ["O", 0.5103, 0.7766, 0.9133], ["O", 0.5947, 0.8822, 0.8118], ["Y", 0.1918, 0.6972, 0.6733], ["O", 0.377, 0.9674, 0.9037], ["Y", 0.8661, 0.3921, 0.6766], ["O", 0.0297, 0.4765, 0.7889], ["Al", 0.8841, 0.1902, 0.9285], ["O", 0.0227, 0.0117, 0.9637], ["Al", 0.0046, 0.1249, 0.8433], ["O", 0.4906, 0.4699, 0.9645], ["O", 0.672, 0.8308, 0.9638], ["Al", 0.6642, 0.02, 0.6612], ["Y", 0.2884, 0.5271, 0.8485], ["O", 0.316, 0.166, 0.965], ["O", 0.2476, 0.1433, 0.9149], ["O", 0.8192, 0.9527, 0.748], ["O", 0.7698, 0.3012, 0.8245], ["Al", 0.6618, 0.5023, 0.9505], ["Al", 0.4411, 0.8853, 0.8285], ["O", 0.3247, 0.1523, 0.64], ["Y", 0.3296, 0.2989, 0.7414], ["O", 0.0997, 0.4517, 0.6867], ["Al", 0.3427, 0.2497, 0.8267], ["O", 0.5292, 0.3483, 0.8139], ["O", 0.9943, 0.7629, 0.8131], ["O", 0.2771, 0.8181, 0.8095], ["O", 0.2941, 0.9311, 0.6855], ["O", 0.1551, 0.8388, 0.9641], ["O", 0.212, 0.434, 0.7424], ["O", 0.7256, 0.4438, 0.8613], ["O", 0.9752, 0.6372, 0.69], ["O", 0.8965, 0.3412, 0.7328], ["Al", 0.7161, 0.1174, 0.8162], ["O", 0.1662, 0.7954, 0.7376], ["Al", 0.4918, 0.5943, 0.9062], ["Y", 0.475, 0.1668, 0.679], ["Y", 0.9225, 0.5282, 0.8264], ["O", 0.3233, 0.4547, 0.9191], ["O", 0.502, 0.6076, 0.8685]]}, "definitions": "The barrier for holes is the channel's valence edge less the insulator's, and that for electrons is the insulator's conduction edge less the channel's. By our own rule, the glass's valence edge passes over one filled level for every 20 anions, which in oxides usually puts it 0.2 to 0.7 eV under the highest, and with nitrogen can put it further. Its conduction edge passes over up to as many empty levels that are spread over fewer than ten atoms.", "run_times": ["r²SCAN and HSE06 on the channel's crystal (8 atoms): 8 s on 16 vCPUs (Intel Xeon).", "melt, quench and vibrations of the glass with PET-MAD, 6 runs (115 atoms): 1,015 to 2,264 s each on 4 vCPUs (AMD EPYC, Intel Xeon).", "r²SCAN relaxation of the glass in the DFT code, 6 runs (115 atoms): 102 to 998 s each on 16 vCPUs (AMD EPYC, Intel Xeon).", "levels of the glass in the DFT code, once with HSE06 and twice with dielectric-dependent PBE0, 6 runs (115 atoms): 194 to 282 s each on 16 vCPUs (AMD EPYC, Intel Xeon).", "melt and quench of the insulator on the channel with PET-MAD, 10 runs (290 atoms): 808 to 1,648 s each on 16 vCPUs (AMD EPYC, Intel Xeon).", "r²SCAN relaxation of the stack in the DFT code, 10 runs (386 atoms): 159 to 420 s each on 16 vCPUs (AMD EPYC, Intel Xeon)."]}